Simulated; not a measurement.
{"formula": "Pu2BrCl3", "space_group": "C2/m", "property": "band gap", "method": {"name": "HSE06, without phonons or spin–orbit coupling", "program": "dft", "known_error": "We have no test on such magnets, and in our tests on four magnetic dioxides of actinides HSE06 missed the measured gap by 0.3 eV on average."}, "notes": ["Spin–orbit coupling, which is left out, splits the 5f bands of plutonium, and may change this gap markedly.", "HSE06 with spin–orbit coupling isn't set up here for magnets.", "Coordinates of k are in the reciprocal axes of the conventional cell.", "The remaining notes are on the crystal's structure and ground state.", "A partly filled 5f shell has several states in r²SCAN, and a calculation can end in one that is up to 0.1 eV per atom above the lowest, with another gap and another ranking of the magnetic orders. In our tests, r²SCAN's volumes for metals with moments on plutonium ran from 6% too small to 10% too large. In our tests, r²SCAN put plutonium's dihalides, Pu₂Cl₅ and Pu₂Br₅ 50 to 150 meV per atom below mixtures of the metal and the trihalide. That is doubtful, since a study of the phase diagram of Pu and PuCl₃ found no lower chloride (Los Alamos report LADC-5728).", "The ground state's moments on plutonium are the spins alone, without the orbital moments that spin–orbit coupling brings. The real moments on plutonium, and their order, may be quite different, and in many such metals they vanish.", "r²SCAN puts the filled 5f levels of plutonium too high and the empty ones too low, so the real gap may be much wider than r²SCAN's, as it was by 1.5 to 2 eV in our tests of three dioxides.", "r²SCAN+rVV10 can choose the wrong magnetic order, or give one to a crystal that really has none."], "caution": "The crystal's structure or ground state is in some doubt; see the notes after the results.", "values": {"band_gap_eV": 0.71, "gap_type": "direct", "valence_top_at": "zone-boundary point k = (1, 0, 0)", "conduction_bottom_at": "zone-boundary point k = (1, 0, 0)", "least_direct_gap_eV": 0.71, "band_gap_with_spin_orbit_eV": null}, "structure": {"cell": {"a": 17.108, "b": 4.055, "c": 12.388, "beta": 124.64}, "sites": [["Pu", "4i", 0.1116, 0, 0.4254], ["Pu", "4i", 0.3464, 0, 0.1141], ["Br", "4i", 0.0957, 0, 0.6695], ["Cl", "4i", 0.1593, 0, 0.0511], ["Cl", "4i", 0.2675, 0, 0.3997], ["Cl", "4i", 0.4522, 0, 0.7675]], "relaxed_in": "r²SCAN+rVV10", "starting_structure": "a calculated one from the Alexandria database"}, "ground_state": {"method": "r²SCAN+rVV10", "program": "dft", "energy_above_hull_meV_per_atom": 97, "band_gap_eV": 0.09, "band_gap_with_spin_orbit_eV": 0.0, "magnetic_order": "ferromagnetic", "kind_of_order_is_decided_in_this_method": false}, "notes_on_the_results": {"notes": ["Both edges belong to the majority spin.", "The remaining notes are on the crystal's structure and ground state.", "The magnetic order is undecided, since the lowest states are too close to rank with confidence."]}, "run_times": {"this_property": ["HSE06 single point with band energies, 3 runs (12 atoms, 24 k-points, spin-polarised): from 11 min (bands at 5 k-points) to 12 min (bands at 2 k-points) on 16 vCPUs (Intel Xeon), summing to 34 min.", "PBEsol+U single point, 3 runs (12 atoms, 12 k-points, spin-polarised): 37 s to 2.3 min each on 4 vCPUs (Intel Xeon), summing to 4.3 min.", "PBEsol+U search for the lowest filling of the orbitals (12 atoms, 12 k-points, spin-polarised, light settings): 2.7 min on 4 vCPUs (Intel Xeon).", "Together these used 9.5 vCPU-hours."]}}